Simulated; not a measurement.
{"formula": "Pt2TiSn", "space_group": "Cmcm", "property": "relaxed structure and formation energy", "method": {"name": "r²SCAN", "program": "our DFT code", "known_error": "On alloys and other crystals with few anions or none in our tests, it missed measured formation enthalpies by 0.05 eV per atom and volumes by 1.5% on average. Its competing phases and elements may have used any of our builds. Put on one zero, their energies agreed within 0.13 meV per atom in nine of ten, but about one magnetic run in fifty ended in another state."}, "notes": ["A learned potential took the relaxation's first steps, and DFT finished it. No distortion of lower symmetry was looked for, except any that an order of spins or orbitals brings, so the crystal may be unstable against one.", "The values with spin–orbit coupling rest on a further run, with no atom moved. All the others leave it out. In our tests on six compounds, our DFT code and VASP differed by 0.01 eV per atom on average in the coupling's effect on the formation energy.", "The hull is built from a list of measured and predicted phases of these elements, in the same method. Most of those were relaxed by a learned potential and then loosely by DFT, which in a few left the potential's cell as it was.", "In our tests the cohesive energies of 22 transition metals missed by 0.4 eV per atom on average, and a compound carries its elements' errors in proportion.", "The states at the Fermi level are averaged over about 0.1 eV.", "Our list of phases has no other structure of this formula, so none was compared.", "r²SCAN puts grey tin, the reference for Sn, about 0.1 eV per atom too far below white tin, the metal (against the real difference in Mehl et al., arXiv:2010.07168). So a metal's formation energy can be about 0.1 eV too high for each Sn atom, as our fit to measured intermetallics also finds, with a wide scatter. That changes its energy above the hull only where elemental Sn is a competing phase."], "values": {"formation_energy_eV_per_atom": -0.766, "energy_above_hull_meV_per_atom": 109, "cohesive_energy_eV_per_atom": 5.59, "band_gap_eV": 0.0, "states_at_fermi_level_per_eV_per_atom": 0.47, "unenhanced_sommerfeld_coefficient_mJ_per_K2_per_mol_of_atoms": 1.1, "density_g_per_cm3": 13.19, "volume_Å3_per_atom": 17.53, "magnetic_order": "none", "formation_energy_with_spin_orbit_eV_per_atom": -0.741, "band_gap_with_spin_orbit_eV": 0.0, "states_at_fermi_level_with_spin_orbit_per_eV_per_atom": 0.46, "dimensions_of_bonding": 3, "is_polar": false, "nearest_neighbours_Å": {"Pt–Ti": 2.73, "Pt–Sn": 2.76}, "neighbours": {"Pt": "4 Ti at 2.73 Å, 4 Pt (1 at 2.75, 1 at 2.87 and 2 at 3.20 Å) and 3 Sn (1 at 2.76 and 2 at 2.81 Å)", "Ti": "8 Pt at 2.73 Å, 4 Ti (2 at 3.20 and 2 at 3.46 Å) and 2 Sn at 3.36 Å", "Sn": "6 Pt (2 at 2.76 and 4 at 2.81 Å), 2 Sn at 3.20 Å and 2 Ti at 3.36 Å"}, "lowest_mixture_of_other_formulas": [{"formula": "TiPtSn", "space_group": "F-43m", "share_of_atoms": 0.5, "formation_energy_eV_per_atom": -0.935, "structure_is_from": "the Materials Project"}, {"formula": "TiPt3", "space_group": "P6_3/mmc", "share_of_atoms": 0.333, "formation_energy_eV_per_atom": -0.919, "structure_is_from": "the Materials Project"}, {"formula": "PtSn", "space_group": "P6_3/mmc", "share_of_atoms": 0.167, "formation_energy_eV_per_atom": -0.607, "structure_is_from": "the Materials Project"}], "energy_above_that_mixture_meV_per_atom": 109}, "structure": {"cell": {"a": 3.201, "b": 12.894, "c": 6.794}, "sites": [["Pt", "8f", 0, 0.1047, 0.0389], ["Ti", "4c", 0, 0.4745, 0.25], ["Sn", "4c", 0, 0.7452, 0.25]], "relaxed_in": "r²SCAN", "before_relaxation": {"source": "a calculated one from the Alexandria database", "space_group": "Cmcm", "cell": {"a": 3.206, "b": 13.021, "c": 6.844}, "sites": [["Pt", "8f", 0, 0.1041, 0.0387], ["Ti", "4c", 0, 0.4742, 0.25], ["Sn", "4c", 0, 0.7461, 0.25]]}}, "notes_on_the_results": {"notes": ["The formation energy is relative to fcc Pt, ω-Ti (lower in r²SCAN than its usual form) and grey Sn.", "No lower state came from starting with parallel or opposed spins."]}, "run_times": {"relaxation_and_ground_state": ["The learned potential PET-MAD, first guess at the structure, which DFT may not use (8 atoms): 10 s on 4 vCPUs (Intel Xeon).", "Our DFT code, r²SCAN single point, 8 runs (8 atoms): from 14 s (288 k-points, light settings) to 40 s (270 k-points, spin-polarised, light settings) on 4 vCPUs (Intel Xeon), summing to 3.4 min.", "Our DFT code, r²SCAN single point, 4 runs (16 atoms, 144 k-points, spin-polarised, light settings): 12 to 24 s each on 16 vCPUs, summing to 63 s.", "Our DFT code, r²SCAN relaxation (8 atoms, 270 k-points, 7 steps): 9 s on 16 vCPUs (AMD EPYC).", "Our DFT code, r²SCAN single point with band energies (8 atoms, 288 k-points, bands at 261 k-points): 7 s on 16 vCPUs (AMD EPYC).", "Our DFT code, r²SCAN single point with density of states (8 atoms, 144 k-points, 1,152-point k-mesh for the density of states): 20 s on 4 vCPUs (Intel Xeon).", "Our DFT code, r²SCAN+SOC single point with density of states (8 atoms, 144 k-points, 1,152-point k-mesh for the density of states): 21 s on 16 vCPUs (AMD EPYC).", "Together these used 42 vCPU-minutes."]}}